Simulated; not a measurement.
{"formula": "Ca2Sb2O7", "space_group": "Fd-3m", "property": "Bader charges", "method": {"name": "r²SCAN, with Bader's analysis of the density", "program": "our DFT code", "known_error": "In our tests on over 100 crystals, our DFT code's and VASP's mean charges of an element differed by 0.01 e in the median, and by about 0.3 e at most, in perchlorates, where our DFT code's match a calculation with all the electrons."}, "notes": ["Sites are numbered by element in the order of the structure's list, and are given only where an element's atoms differ by 0.05 e or more.", "A Bader charge is not an oxidation state: in a salt it's usually smaller, and in an alloy it also counts how the atoms share the space.", "Our own script averages the atoms' charges, and gives any maximum of the density on a bond between two like atoms of a non-metal or metalloid to those atoms.", "The values leave out spin–orbit coupling."], "caution": "The crystal's structure or ground state is in some doubt; see the notes after the results.", "structure": {"origin_choice": 2, "cell": {"a": 10.344}, "sites": [["Ca", "16c", 0, 0, 0], ["Sb", "16d", 0.5, 0.5, 0.5], ["O", "8a", 0.125, 0.125, 0.125], ["O", "48f", 0.4271, 0.125, 0.125]], "relaxed_in": "r²SCAN", "starting_structure": "a calculated one from the Materials Project"}, "values": {"mean_charges_e": {"Ca": 1.6, "Sb": 3.13, "O": -1.35}, "charges_of_unlike_sites_e": {"O1": -1.49, "O2": -1.33}, "mean_basin_volumes_Å3": {"Ca": 11.7, "Sb": 8.8, "O": 13.9}}, "ground_state": {"method": "r²SCAN", "program": "our DFT code", "energy_above_hull_meV_per_atom": 27, "magnetic_order": "none"}, "notes_on_the_results": {"notes": ["The remaining notes are on the crystal's structure and ground state.", "The crystal lies 27 meV per atom above another structure of this formula, one from the Materials Project in space group Imma.", "At its size, the gap in r²SCAN is typically 20 to 40% too narrow, by our tests, and can be under half the real one."]}, "run_times": {"this_property": ["Our DFT code, r²SCAN single point with Bader charges (22 atoms, 5×5×5 k-mesh): 13 s on 4 vCPUs (AMD EPYC)."]}}